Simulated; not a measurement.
{"formula": "Pb3In2Cl8", "space_group": "C2/m", "property": "orbital make-up of the electronic states", "method": {"name": "r²SCAN+rVV10, with Löwdin's projections of the states", "program": "our DFT code", "known_error": "In our tests on 61 crystals, our DFT code and VASP agreed within 0.05 eV on a centre and 1 point on a share nine times in ten, but another choice of orbitals often changes a share by 10 to 60% of itself, and typically moves a centre by 0.1 eV, or by 0.3 for an early metal's d and 0.7 for a metal's p."}, "notes": ["Our DFT code projects the states on free atoms' orbitals, made orthogonal by Löwdin's method, and our own script averages over energy, so counts and shares are approximate.", "A shell's centre is the mean energy of the middle 80% of its filled states, over all its element's atoms, and its marks are the means around their 10% and 90% points. Its count includes its share of the bonds, so a formally empty shell has one too.", "Energies are from the valence-band top, and states are counted down to −17 eV. A shell may have gaps between its marks, so its centre is a mean and needn't be a level. Weight in a distant band can pull a mark far out, and the centre too.", "The shares of the highest filled and the lowest empty state are means over any states that are degenerate with them. Those within 0.3 eV can differ, since a flatter band nearby can outweigh that state.", "The rest of the states lies in shells that aren't named, such as most elements' outer s, or in no orbital, as between the atoms.", "These states are calculated without spin–orbit coupling, which would split In 5p and Pb 6p.", "The remaining notes are on the crystal's structure and ground state.", "Without spin–orbit coupling, the gap in r²SCAN+rVV10 of a halide of Tl or Pb is typically about 10% too narrow.", "With spin–orbit coupling a gap in r²SCAN+rVV10 is usually too narrow, so it needn't be nearer the real one than the gap without."], "structure": {"cell": {"a": 14.33, "b": 8.518, "c": 7.27, "beta": 89.73}, "sites": [["Pb", "2a", 0, 0, 0], ["Pb", "4h", 0, 0.2576, 0.5], ["In", "4i", 0.2802, 0, 0.9965], ["Cl", "4i", 0.1117, 0, 0.3327], ["Cl", "4i", 0.385, 0, 0.6462], ["Cl", "8j", 0.1111, 0.2431, 0.8296]], "relaxed_in": "r²SCAN+rVV10", "starting_structure": "a calculated one from the Alexandria database"}, "values": {"filled_shells": {"Pb 6s": {"electrons_per_atom": 2.0, "centre_eV": -6.92, "lower_mark_eV": -8.5, "upper_mark_eV": -1.5}, "Pb 6p": {"electrons_per_atom": 1.2, "centre_eV": null, "lower_mark_eV": null, "upper_mark_eV": -2.7}, "In 5s": {"electrons_per_atom": 1.9, "centre_eV": -2.22, "lower_mark_eV": -4.7, "upper_mark_eV": -0.3}, "In 5p": {"electrons_per_atom": 0.8, "centre_eV": null, "lower_mark_eV": null, "upper_mark_eV": -1.8}, "Cl 3p": {"electrons_per_atom": 5.4, "centre_eV": -2.88, "lower_mark_eV": -4.3, "upper_mark_eV": -1.6}}, "shares_within_0.3_eV_of_the_valence_band_top_percent": {"Cl 3p": 46, "In 5s": 42, "Pb 6s": 6, "In 5p": 2, "Pb 6p": 2, "the rest": 2}, "shares_within_0.3_eV_of_the_conduction_band_bottom_percent": {"Pb 6p": 55, "In 5p": 26, "Cl 3p": 5, "In 5s": 1, "the rest": 13}, "shares_of_the_highest_filled_state_percent": {"Cl 3p": 50, "In 5s": 39, "Pb 6s": 9, "In 5p": 1, "the rest": 2}, "shares_of_the_lowest_empty_state_percent": {"Pb 6p": 59, "In 5p": 23, "Cl 3p": 3, "the rest": 14}}, "ground_state": {"method": "r²SCAN+rVV10", "program": "our DFT code", "energy_above_hull_meV_per_atom": 100, "magnetic_order": "none"}, "notes_on_the_results": {"notes": ["Part of Pb 6p lies far down, among the s bands, which pull its lower mark down to −15.2 eV, and can pull its centre too, which comes out at −5.22 eV, so neither is given as a value.", "Part of In 5p lies far down, among the s bands, which pull its lower mark down to −15.2 eV, and can pull its centre too, which comes out at −5.21 eV, so neither is given as a value."]}, "run_times": {"this_property": ["Our DFT code, r²SCAN+rVV10 single point with density of states (13 atoms, 4×4×4 k-mesh, 8×8×8 k-mesh for the density of states): 53 s on 16 vCPUs (Intel Xeon)."]}}